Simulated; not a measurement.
{"formula": "Mg5CuAg2", "space_group": "Pbam", "property": "relaxed structure and formation energy", "method": {"name": "r²SCAN", "program": "dft", "known_error": "On alloys and other crystals with few anions or none in our tests, it missed measured formation enthalpies by 0.05 eV per atom and volumes by 1.5% on average. Its competing phases and elements may have used any of our builds. Put on one zero, their energies agreed within 0.13 meV per atom in nine of ten, but about one magnetic run in fifty ended in another state."}, "notes": ["A learned potential took the relaxation's first steps, and DFT finished it. No distortion of lower symmetry was looked for, except any that an order of spins or orbitals brings, so the crystal may be unstable against one.", "The hull is built from a list of measured and predicted phases of these elements, in the same method. Most of those were relaxed by a learned potential and then loosely by DFT, which in a few left the potential's cell as it was.", "In our tests the cohesive energies of 22 transition metals missed by 0.4 eV per atom on average, and a compound carries its elements' errors in proportion.", "The states at the Fermi level are averaged over about 0.1 eV.", "A label such as Mg1 counts that element's sites, in the structure's order.", "The formation energy is relative to hcp Mg, fcc Cu and fcc Ag.", "Our list of phases has no other structure of this formula, so none was compared."], "values": {"formation_energy_eV_per_atom": -0.112, "energy_above_hull_meV_per_atom": 36, "cohesive_energy_eV_per_atom": 2.39, "band_gap_eV": 0.0, "states_at_fermi_level_per_eV_per_atom": 0.3, "unenhanced_sommerfeld_coefficient_mJ_per_K2_per_mol_of_atoms": 0.7, "density_g_per_cm3": 4.55, "volume_Å3_per_atom": 18.28, "magnetic_order": "none", "dimensions_of_bonding": 3, "is_polar": false, "nearest_neighbours_Å": {"Mg–Cu": 2.67, "Mg–Ag": 2.83}, "neighbours": {"Mg1": "4 Ag at 2.83 Å, 2 Cu at 2.89 Å and 6 Mg (2 at 3.08 and 4 at 3.23 Å)", "Mg2": "1 Cu at 2.67 Å, 4 Ag (2 at 2.86 and 2 at 3.15 Å) and 7 Mg at 2.92 to 3.15 Å", "Mg3": "2 Cu at 2.74 Å, 4 Ag at 2.85 to 2.95 Å and 7 Mg at 3.07 to 3.23 Å", "Cu": "8 Mg (2 at 2.67, 4 at 2.74 and 2 at 2.89 Å) [cube]", "Ag": "10 Mg at 2.83 to 3.15 Å"}, "shortest_distances_of_other_pairs_Å": {"Cu–Ag": 3.36, "Ag–Ag": 3.41}, "lowest_mixture_of_other_formulas": [{"formula": "Mg2Ag", "space_group": "Fd-3m", "share_of_atoms": 0.375, "formation_energy_eV_per_atom": -0.16, "structure_is_from": "Alexandria"}, {"formula": "Mg2Cu", "space_group": "Fddd", "share_of_atoms": 0.375, "formation_energy_eV_per_atom": -0.095, "structure_is_from": "the Materials Project"}, {"formula": "MgAg", "space_group": "Pm-3m", "share_of_atoms": 0.25, "formation_energy_eV_per_atom": -0.211, "structure_is_from": "the Materials Project"}], "energy_above_that_mixture_meV_per_atom": 36}, "structure": {"cell": {"a": 5.781, "b": 11.173, "c": 4.528}, "sites": [["Mg", "2a", 0, 0, 0], ["Mg", "4g", 0.1166, 0.2687, 0], ["Mg", "4h", 0.1623, 0.6089, 0.5], ["Cu", "2c", 0, 0.5, 0], ["Ag", "4h", 0.1529, 0.8693, 0.5]], "relaxed_in": "r²SCAN", "before_relaxation": {"source": "a calculated one from the Alexandria database", "space_group": "Pbam", "cell": {"a": 5.872, "b": 11.096, "c": 4.616}, "sites": [["Mg", "2a", 0, 0, 0], ["Mg", "4g", 0.126, 0.2686, 0], ["Mg", "4h", 0.1567, 0.6084, 0.5], ["Cu", "2c", 0, 0.5, 0], ["Ag", "4h", 0.1427, 0.8681, 0.5]]}}, "notes_on_the_results": {"notes": ["No lower state came from starting with parallel spins."]}, "run_times": {"relaxation_and_ground_state": ["The learned potential PET-MAD, first guess at the structure, which DFT may not use (16 atoms): 10 s on 4 vCPUs (Intel Xeon).", "r²SCAN single point, 2 runs (16 atoms): 20 s (120 k-points, light settings) and 24 s (36 k-points, spin-polarised) on 4 vCPUs (Intel Xeon).", "r²SCAN single point, 3 runs (16 atoms): from 6 s (120 k-points, spin-polarised, light settings) to 20 s (288 k-points) on 16 vCPUs, summing to 37 s.", "r²SCAN relaxation, 2 runs (16 atoms): 14 s (140 k-points, 5 steps) and 20 s (288 k-points, 4 steps) on 16 vCPUs.", "r²SCAN single point with band energies (16 atoms, 168 k-points, bands at 156 k-points): 25 s on 16 vCPUs (AMD EPYC).", "Together these used 29 vCPU-minutes."]}}